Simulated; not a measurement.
{"formula": "VFeNiRh", "space_group": "Pmmm", "property": "Bader charges", "method": {"name": "r²SCAN, with Bader's analysis of the density", "program": "our DFT code", "known_error": "In our tests on over 100 crystals, our DFT code's and VASP's mean charges of an element differed by 0.01 e in the median, and by about 0.3 e at most, in perchlorates, where our DFT code's match a calculation with all the electrons."}, "notes": ["A Bader charge is not an oxidation state: in a salt it's usually smaller, and in an alloy it also counts how the atoms share the space.", "Our own script averages the atoms' charges, and gives any maximum of the density on a bond between two like atoms of a non-metal or metalloid to those atoms.", "Electrons between the atoms, as in an electride, count as an atom's unless the density has a maximum there.", "The remaining notes are on the crystal's structure and ground state.", "r²SCAN can give a metal moments that are too large, or that the real one lacks, and can choose the wrong order."], "structure": {"cell": {"a": 3.637, "b": 3.639, "c": 3.73}, "sites": [["V", "1a", 0, 0, 0], ["Fe", "1d", 0.5, 0, 0.5], ["Ni", "1g", 0, 0.5, 0.5], ["Rh", "1f", 0.5, 0.5, 0]], "relaxed_in": "r²SCAN", "starting_structure": "a calculated one from the Alexandria database"}, "values": {"mean_charges_e": {"V": 1.11, "Fe": 0.22, "Ni": -0.4, "Rh": -0.92}, "mean_basin_volumes_Å3": {"V": 9.5, "Fe": 11.3, "Ni": 12.2, "Rh": 16.4}}, "ground_state": {"method": "r²SCAN", "program": "our DFT code", "energy_above_hull_meV_per_atom": 0, "magnetic_order": "ferrimagnetic"}, "run_times": {"this_property": ["Our DFT code, r²SCAN single point with Bader charges (4 atoms, 4,056 k-points, spin-polarised): 62 s on 16 vCPUs (AMD EPYC)."]}}